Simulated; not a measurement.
{"formula": "Sr2Ir4Ge3As", "space_group": "P-4m2", "property": "optical response and colour of a metal", "method": {"name": "r²SCAN", "program": "dft", "known_error": "In our tests on 21 metals, its reflectance near 633 nm missed the measured one by 4 percentage points in the median, but by 19 to 28 in copper, TiN and AuAl₂, and in an earlier test by 38 in VN."}, "notes": ["The spectrum is that of independent particles, without local fields or spin–orbit coupling. The free electrons' damping isn't calculated, but taken as 0.1 eV. The transitions between bands are smeared by 0.1 eV, and their lifetimes, which would smooth peaks and dips, are left out.", "A reflectance is a flat surface's at normal incidence, and the colour is that of its mirror reflection in daylight. They and ε are means over polarisations. The film is free-standing and has that mean ε, and the sunlight is AM1.5G. The sphere is far smaller than the wavelength, and a value for a range is a mean over photon energy.", "The lowest plasmon is taken as the first energy at which ε₁ rises through zero with an ε₂ under 2, or under 5 if that zero is sharp. The strongest peak of energy loss can lie far higher. Over 8 eV ε₁ often grazes zero, so the plasmon can be many eV wide, and another zero could have counted. Its energy hasn't been tested against measurement."], "values": {"unscreened_plasma_energy_of_free_electrons_eV": 3.63, "least_unscreened_plasma_energy_over_polarisations_eV": 1.77, "polarisation_of_plasmon_and_onset": "across c", "lowest_plasmon_eV": 16.89, "interband_onset_eV": null, "reflectance_percent": {"450 nm": 43, "550 nm": 51, "633 nm": 58, "650 nm": 59}, "permittivity_at_633_nm": {"ε1": -5.4, "ε2": 16}, "interband_ε2": {"0.5 eV": 71, "0.75 eV": 34, "1 eV": 32, "1.25 eV": 28, "1.5 eV": 29, "2 eV": 15, "3 eV": 9.4, "5 eV": 5.7}, "plasmonic_quality_−ε1/ε2_at_633_nm": 0.33, "colour_CIELAB": {"L*": 77, "a*": 2, "b*": 8, "C*": 9}, "sunlight_absorbed_by_an_opaque_piece_percent": 42, "daylight_through_a_10_nm_film_percent": 32, "width_of_hyperbolic_range_eV": 0.0, "absorption_of_a_small_sphere_in_water_um2_per_um3": {"400 to 700 nm": 22, "700 to 1350 nm": 5.3}, "mean_interband_ε2_from_800_to_2500_nm": 35}, "structure": {"cell": {"a": 4.326, "c": 10.052}, "sites": [["Sr", "2g", 0, 0.5, 0.253], ["Ir", "1a", 0, 0, 0], ["Ir", "1b", 0.5, 0.5, 0], ["Ir", "2g", 0, 0.5, 0.6213], ["Ge", "1c", 0.5, 0.5, 0.5], ["Ge", "2g", 0, 0.5, 0.8725], ["As", "1d", 0, 0, 0.5]], "relaxed_in": "r²SCAN", "starting_structure": "a calculated one from the Alexandria database"}, "ground_state": {"method": "r²SCAN", "program": "dft", "energy_above_hull_meV_per_atom": 57, "magnetic_order": "none"}, "notes_on_the_results": {"notes": ["The free electrons' plasma energy is 3.63 eV (4.3 across c and 1.8 along c). The plasmon is given for light polarised across c, where the crystal conducts best. That polarisation's ε₁ first rises through zero at 3.18 eV, but with an ε₂ of 8.2 that is too damped to count as a plasmon. The lowest zero that is sharp, or has little loss, is the plasmon at 16.89 eV.", "Up to 8 eV, the mean ε₂ of the transitions between bands has local peaks of 73 at 0.4 eV and 8.2 at 6.5 eV. For light polarised across c, the ε₂ of the transitions between bands is already over 1 at 0.3 eV, the lowest energy that is looked at, so no onset is given. A clear window, in which it stays under 1 just above the plasmon, is looked for only where the plasmon lies under 5 eV.", "At 633 nm, depending on the polarisation, it reflects 56% across c and 64% along c, a contrast of 8 points.", "The absorption of a small sphere of it in water has no strong, clear peak between 0.5 and 5 eV, but rises to 48 μm² per μm³ by 5 eV. The sphere's plasmon needs ε₁ near −3.5 and a small ε₂.", "From 0.3 eV, the lowest energy that is looked at, to 1.48 eV, ε₁ is negative for one polarisation and positive for another, and that is the widest of several such stretches. But to count as hyperbolic it has to be larger in size than ε₂ in both, and no such range is 0.05 eV wide. Within that stretch it comes nearest at 0.33 eV, where ε is −90 + 110i across c and 42 + 54i along c."]}, "run_times": {"this_property": ["r²SCAN single point with independent-particle optics (10 atoms, 294 k-points, 147-point k-mesh for the optics, 161 bands, k·p interpolation between the k-points): 94 s on 4 vCPUs (AMD EPYC)."]}}